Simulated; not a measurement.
{"fragment": "PH3", "formula": "PH3", "face": "θ-CuAl₂(101)", "about": "Part of a network of reactions for the thermal atomic layer deposition of CuAl2 on itself. The slab was cut from the crystal at rev-vdW-DF2's lattice (a = 6.044, c = 4.870 Å), and is 6.3 Å thick, with its lowest 42% of atoms held and Al and Cu outermost. In rev-vdW-DF2 its surface energy is 20% above that of the lowest face that was tried, (001), at chemical potentials midway between those of the film's equilibria with its two neighbouring solids. In rev-vdW-DF2's tests of this slab with Cl, CO and an adatom, a finer k-mesh than the energies' moved an energy of adsorption by up to 0.03 eV (2.5%), a wider cell (where the site was the same) by 0.01 eV (1.1%), and more held layers by 0.11 eV (10.4%), where the percentages are of those energies' mean size. By rev-vdW-DF2's static energies this ending would take up more Al even at the film's Al-poor limit, so a lone fragment here binds to a face that would probably be partly covered. The film is taken to be this form of the crystal, though it may grow in another, or be amorphous.", "method": "Plane-wave PAW DFT. rev-vdW-DF2 made the structures and vibrations, from starts that learned potentials proposed, and r²SCAN+rVV10, optB88-vdW and RPBE are single points on those structures. optB88-vdW is close kin to rev-vdW-DF2, so their agreement shows little, and RPBE has no dispersion, so it binds large fragments too weakly. A star marks what is adsorbed. Each fragment is alone in its cell on a clean face, where a film that grows is crowded and rough. Energies are electronic, with no zero-point energy unless they say so. The slab is Al48Cu24, with its lowest 30 atoms held, in a cell of 1.41 nm² by 22.5 Å, with a dipole correction. Its k-mesh is 2×2 shifted for structures and 3×3 shifted for energies, which are extrapolated from a Gaussian smearing of 0.2 eV. Each energy had a search for lower electronic states. rev-vdW-DF2's also tested for a magnet, and the other methods have spin only where it found one. Free molecules and solids were relaxed in rev-vdW-DF2 too, in cells and meshes of their own, and each method has one cutoff for them and the slab. Atoms count as bonded within 1.22 times the sum of their covalent radii plus 0.1 Å, and hollows of different stacking aren't told apart. Wavenumbers are with the slab held still, so by the reduced mass the stretch of a bond to one of its atoms is too low, by up to about half where that atom is much the lighter.", "search": "The learned potential PET-MAD relaxed 32 starts, which were made by docking it at random sites. It then tried 16 changes to the lowest. Another learned potential relaxed 96 more starts. DFT relaxed 5 of the proposed structures.", "known_errors": ["Against 9 binding energies of H, O and small molecules on Ru, Rh and Ir, derived from measurements, the mean absolute error was 0.33 eV (29% of the mean size) in rev-vdW-DF2, 0.49 (43%) in r²SCAN+rVV10, 0.33 (29%) in optB88-vdW and 0.29 (25%) in RPBE. In rev-vdW-DF2, all of them were too strong. RPBE's error is mostly that of NH₃ and two alkanes, which it binds too weakly or not at all. In rev-vdW-DF2, 7 differences between them of over 0.2 eV (0.61 on average) were 25% off, and 100% had the right sign. So rev-vdW-DF2 missed our pass mark (0.2 eV and 25%, with differences under 50% off and 85% right in sign). Trends between faces are barely tested. No measured case had a halogen, a precursor or a large ligand, or was on Mo or a compound.", "A random 75 early fragments were searched again, about three times as hard and from another seed. In rev-vdW-DF2 that found a state over 0.1 eV lower (3% of a mean formation energy) in 6 of them, by at most 0.8 eV. The larger ones among them had had about 50 to 65 starts on PET-MAD, where later ones have 112."], "adsorption_energy_eV": {"reaction": "PH3(g) → PH3*", "rev-vdW-DF2": -0.6, "r²SCAN+rVV10": -0.78, "optB88-vdW": -0.57, "RPBE": -0.2, "range": "0.58 eV, 108% of their mean size (0.21 eV without RPBE)", "signs": "agree"}, "desorption": {"about": "Whole, by detailed balance with an ideal gas, assuming that every collision sticks with no barrier, on 15 sites a nm². It may react sooner. The adsorbate's atoms vibrate harmonically on a rigid slab, with imaginary modes and those under 50 cm⁻¹ raised to that, which understates the entropy of what is loosely bound.", "°C": [200, 300, 400], "rev-vdW-DF2_zero_point_change_on_adsorbing_eV": 0.08, "free_energy_of_adsorption_at_10_Pa_eV": {"rev-vdW-DF2": [0.55, 0.77, 0.99], "r²SCAN+rVV10": [0.36, 0.59, 0.81], "optB88-vdW": [0.58, 0.81, 1.03]}, "log10_rate_constant_per_s": {"rev-vdW-DF2": [9.9, 10.9, 11.5], "r²SCAN+rVV10": [8.0, 9.3, 10.1], "optB88-vdW": [10.4, 11.2, 11.7], "range": [2.4, 1.9, 1.6]}, "unbound_at_this_structure_or_too_weakly_bound_for_a_rate_in": ["RPBE"]}, "in_rev-vdW-DF2": {"bonded": "P to 1 Cu", "bonds_to_the_slab_Å": {"P1–Cu(s)": [2.27]}, "own_bonds_Å": {"P1–H2": 1.43, "P1–H3": 1.42, "P1–H4": 1.43}, "bader_charge_e": 0.07, "bader_charges_e": {"P1": 1.41, "H2": -0.44, "H3": -0.44, "H4": -0.45}, "work_function_eV": {"clean": 4.6, "with_it": 4.18}, "d_band_centre_of_the_bonded_atoms_when_clean_eV": -3.3, "largest_move_of_a_slab_atom_Å": 0.33, "wavenumbers_cm-1": "51 79 144 213 408 449 967 1052 1063 2289 2307 2326", "poses_and_their_eV_above_it_on_the_structures_mesh": [["P to 1 Cu", 0.0], ["P to 1 Al", 0.23], ["P to 1 Al", 0.28]], "structure_Å": "P1 0.00 0.00 1.98; H2 0.21 -1.20 2.72; H3 0.51 0.91 2.94; H4 -1.39 0.17 2.27; Cu(s) 0.74 -0.01 -0.17"}, "run_times": ["a search for a fragment's poses with the learned potential PET-MAD (76 atoms): 240 s on 16 vCPUs (Intel Xeon).", "relaxations with a learned potential, and not DFT (76 atoms): 12 s on one shared H100.", "rev-vdW-DF2 relaxation of a slab, 6 runs (72 to 76 atoms): 53 to 315 s each on 16 vCPUs (Intel Xeon).", "rev-vdW-DF2 single point on a slab, with a search for lower electronic states, 3 runs (72 to 76 atoms): 18 to 276 s each on 16 vCPUs (AMD EPYC, Intel Xeon).", "r²SCAN+rVV10 single point on a slab, with a search for lower electronic states, 2 runs (72 to 76 atoms): 109 to 152 s each on 16 vCPUs (AMD EPYC, Intel Xeon).", "optB88-vdW single point on a slab, with a search for lower electronic states, 2 runs (72 to 76 atoms): 28 to 34 s each on 16 vCPUs (AMD EPYC).", "RPBE single point on a slab, with a search for lower electronic states, 2 runs (72 to 76 atoms): 21 to 31 s each on 16 vCPUs (AMD EPYC, Intel Xeon).", "rev-vdW-DF2 force constants of an adsorbate by finite differences in the DFT code (76 atoms): 280 s on 16 vCPUs (AMD EPYC)."]}